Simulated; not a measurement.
{"material": "amorphous Be₀.₆P₀.₄O₁.₆ on SiGe₃", "family": "amorphous insulators on silicon, germanium and other cubic channels", "design": {"channel": "SiGe3", "host": "Be", "guest": "P", "share": 0.4, "nitrogen": 0}, "what": "one periodic stack of amorphous Be₀.₆P₀.₄O₁.₆ and SiGe₃(001), with two interfaces", "formula": "Be33Ge64O104P22Si24", "method": "A stack is periodic, with two abrupt interfaces on SiGe₃(001), and has no native oxide, interlayer, hydrogen or fixed charge. The insulator has just enough extra anions to take the electrons of the faces' cut bonds. The channel is an unstrained, ordered cell of eight atoms, and not a random alloy. The insulator was melted and quenched between the faces by the learned potential PET-MAD, with every mass set to 25 u, under restraints that keep the channel whole, its back bonds free of anions, the anions apart and the film unpolarised. Then r²SCAN relaxed it for up to about eight steps at one k-point, with the channel's inner planes held, and lined up the two sides by the potentials at their atoms. The insulator's edges are medians over 6 cells of the glass alone, which PET-MAD quenched and r²SCAN relaxed. They are from PBE0 with 1/ε∞ of exact exchange, in one snapshot of PET-MAD's zero-point and 300 K vibrations. The channel's edges are HSE06's at r²SCAN's lattice, with the valence edge raised as spin–orbit coupling raises r²SCAN's. The code is our DFT code, but for the channel's lattice and spin–orbit shift and the glass's ε∞, which are VASP's.", "check_against_measurements": {"summary": "This method failed its check, against internal photoemission from one group on 12 channels and photoemission from seven groups on silicon. Between channels, a change in the insulator's conduction edge over the channel's valence edge was 0.68 eV off (root mean square), where 0.5 was allowed and predicting no change gives 0.70. A change of insulator was 0.69 eV off for electrons, against 0.64, and 0.87 for holes, against 0.92. Without silica, both were about twice as far off as predicting no change. Against internal photoemission, the conduction edges of insulators other than silica lay 0.5 eV too low on silicon, on average, and 0.5 eV too high on germanium. Barriers for holes were 0.7 eV too high on average, and Al₂O₃'s and HfO₂'s on silicon 0.9 to 2.3 eV too high. Nine of the alloy channels weren't compared, SiGe among them. The channel's gap, which the barrier for electrons subtracts, is unchecked, as are the density, the permittivity and the bonds.", "properties": {}}, "caveats": ["The potential feels no long-range field, and it sets where the ions near the interface end up, and so the interface's dipole. Melting eight pairs again in r²SCAN moved their mean barriers by up to 0.7 eV, and the standard errors leave that out.", "A stack has a gap if r²SCAN gives it over 0.3 eV at its one k-point. The others are averaged in, and the mean is unsound if they are the majority.", "By our own rule, a cell is partly crystallised if its cations' strongest Bragg peak is over half a perfect crystal's. Glassy ones have 0.15 to 0.4 of it, and some lie between.", "The hybrid's gaps of these glasses can miss those of real films by about 2 eV either way. Silica's is 9.9 eV against a measured 8.9 (Afanas'ev and Stesmans, 2000)."], "this_stack": {"electron_barrier_ev": 2.69, "hole_barrier_ev": 5.982, "r2scan_gap_at_one_k_point_ev": 0.664}, "mean_of_all_stacks": {"electron_barrier_ev": 4.428, "hole_barrier_ev": 4.246, "percent_with_a_gap": 80.0}, "partly_crystallised": false, "strongest_bragg_peak_of_the_cations": 0.134, "mean_atom_of_the_channel_faces": {"bonds_to_insulator_anions": 2.125, "bonds_to_insulator_cations": 0.0, "bonds_along_the_face": 0.0, "share_with_under_four_bonds": 0.062}, "largest_force_left_ev_angstrom": 0.14, "quench_ps": 14.4, "structure_from_learned_potential": {"lattice_angstrom": [[11.229, 0.0, 0.0], [0.0, 11.229, 0.0], [0.0, 0.0, 31.807]], "sites_fractional": [["Ge", 0.9779, 0.9892, 0.4406], ["Ge", 0.282, 0.2619, 0.4466], ["Ge", 0.996, 0.4785, 0.4377], ["Ge", 0.2701, 0.7799, 0.4441], ["Ge", 0.4869, 0.9808, 0.4376], ["Ge", 0.7721, 0.2718, 0.4268], ["Ge", 0.4777, 0.4909, 0.4456], ["Ge", 0.7736, 0.7736, 0.4399], ["Ge", 0.3732, 0.1218, 0.3953], ["Ge", 0.3715, 0.6288, 0.3992], ["Ge", 0.8804, 0.1222, 0.3903], ["Ge", 0.8802, 0.6272, 0.3975], ["Si", 0.1453, 0.3746, 0.396], ["Si", 0.1284, 0.8842, 0.3991], ["Si", 0.6164, 0.3871, 0.3966], ["Si", 0.6311, 0.8769, 0.3955], ["Si", 0.2467, 0.0012, 0.3532], ["Si", 0.252, 0.5048, 0.3533], ["Si", 0.7481, 0.999, 0.3517], ["Si", 0.749, 0.504, 0.3544], ["Ge", 0.0116, 0.2568, 0.3526], ["Ge", 0.0064, 0.7541, 0.3547], ["Ge", 0.5007, 0.2523, 0.3537], ["Ge", 0.5028, 0.7506, 0.3545], ["Ge", 0.1264, 0.1236, 0.3089], ["Ge", 0.3736, 0.3764, 0.3089], ["Ge", 0.1264, 0.6236, 0.3089], ["Ge", 0.3736, 0.8764, 0.3089], ["Ge", 0.6264, 0.1236, 0.3089], ["Ge", 0.8736, 0.3764, 0.3089], ["Ge", 0.6264, 0.6236, 0.3089], ["Ge", 0.8736, 0.8764, 0.3089], ["Ge", 0.0014, 0.9986, 0.2638], ["Ge", 0.2486, 0.2514, 0.2638], ["Ge", 0.0014, 0.4986, 0.2638], ["Ge", 0.2486, 0.7514, 0.2638], ["Ge", 0.5014, 0.9986, 0.2638], ["Ge", 0.7486, 0.2514, 0.2638], ["Ge", 0.5014, 0.4986, 0.2638], ["Ge", 0.7486, 0.7514, 0.2638], ["Ge", 0.3736, 0.1236, 0.2197], ["Ge", 0.3736, 0.6236, 0.2197], ["Ge", 0.8736, 0.1236, 0.2197], ["Ge", 0.8736, 0.6236, 0.2197], ["Si", 0.1264, 0.3764, 0.2197], ["Si", 0.1264, 0.8764, 0.2197], ["Si", 0.6264, 0.3764, 0.2197], ["Si", 0.6264, 0.8764, 0.2197], ["Si", 0.2486, 0.9986, 0.1765], ["Si", 0.2486, 0.4986, 0.1765], ["Si", 0.7486, 0.9986, 0.1765], ["Si", 0.7486, 0.4986, 0.1765], ["Ge", 0.0014, 0.2514, 0.1765], ["Ge", 0.0014, 0.7514, 0.1765], ["Ge", 0.5014, 0.2514, 0.1765], ["Ge", 0.5014, 0.7514, 0.1765], ["Ge", 0.1264, 0.1236, 0.1324], ["Ge", 0.3736, 0.3764, 0.1324], ["Ge", 0.1264, 0.6236, 0.1324], ["Ge", 0.3736, 0.8764, 0.1324], ["Ge", 0.6264, 0.1236, 0.1324], ["Ge", 0.8736, 0.3764, 0.1324], ["Ge", 0.6264, 0.6236, 0.1324], ["Ge", 0.8736, 0.8764, 0.1324], ["Ge", 0.9964, 0.0059, 0.0865], ["Ge", 0.2479, 0.2476, 0.0864], ["Ge", 0.003, 0.4974, 0.0849], ["Ge", 0.2433, 0.7504, 0.0871], ["Ge", 0.5072, 0.9964, 0.0874], ["Ge", 0.7396, 0.2585, 0.0888], ["Ge", 0.4954, 0.5034, 0.087], ["Ge", 0.7512, 0.743, 0.0865], ["Ge", 0.3854, 0.1249, 0.0448], ["Ge", 0.3461, 0.6069, 0.041], ["Ge", 0.8809, 0.1536, 0.0444], ["Ge", 0.877, 0.6219, 0.0394], ["Si", 0.111, 0.3578, 0.0407], ["Si", 0.1297, 0.8865, 0.0451], ["Si", 0.6398, 0.4003, 0.0465], ["Si", 0.6253, 0.8636, 0.0437], ["Si", 0.2825, 0.9776, 0.0054], ["Si", 0.2572, 0.4439, 0.9952], ["Si", 0.7431, 0.9367, 0.9884], ["Si", 0.8126, 0.5142, 0.9778], ["Ge", 0.9774, 0.2622, 0.987], ["Ge", 0.9914, 0.7788, 0.0021], ["Ge", 0.5033, 0.2788, 0.0084], ["Ge", 0.4655, 0.7583, 0.0071], ["O", 0.1502, 0.4076, 0.7207], ["O", 0.5883, 0.7347, 0.7158], ["O", 0.9293, 0.4723, 0.5614], ["O", 0.7664, 0.3669, 0.5282], ["Be", 0.287, 0.197, 0.5371], ["Be", 0.2526, 0.0476, 0.744], ["P", 0.577, 0.5878, 0.9358], ["O", 0.1061, 0.5447, 0.6617], ["Be", 0.2031, 0.4046, 0.8183], ["O", 0.7179, 0.7113, 0.4845], ["O", 0.6008, 0.6911, 0.6381], ["P", 0.0485, 0.206, 0.7774], ["O", 0.6972, 0.9011, 0.8653], ["O", 0.5563, 0.2314, 0.9603], ["O", 0.9753, 0.2611, 0.7423], ["Be", 0.7793, 0.1168, 0.5909], ["O", 0.4995, 0.9044, 0.8962], ["O", 0.7519, 0.4245, 0.7354], ["P", 0.4392, 0.9874, 0.7931], ["O", 0.1299, 0.2312, 0.4672], ["O", 0.8773, 0.8885, 0.987], ["O", 0.1237, 0.628, 0.5529], ["P", 0.8683, 0.9848, 0.6992], ["Be", 0.8657, 0.1602, 0.8399], ["O", 0.7753, 0.782, 0.5979], ["P", 0.8289, 0.8546, 0.8597], ["O", 0.3444, 0.9339, 0.632], ["Be", 0.9279, 0.3879, 0.5188], ["O", 0.4478, 0.5214, 0.8395], ["O", 0.3603, 0.078, 0.7711], ["Be", 0.0245, 0.5469, 0.5384], ["O", 0.3408, 0.1444, 0.6603], ["O", 0.2128, 0.7292, 0.8345], ["O", 0.0437, 0.3727, 0.8997], ["O", 0.6535, 0.6361, 0.8995], ["P", 0.2006, 0.6418, 0.6824], ["O", 0.5327, 0.5515, 0.4927], ["O", 0.5331, 0.5357, 0.6881], ["O", 0.54, 0.0535, 0.8153], ["O", 0.8014, 0.3639, 0.8863], ["P", 0.2322, 0.7005, 0.539], ["O", 0.7301, 0.4137, 0.6116], ["Be", 0.6534, 0.708, 0.593], ["O", 0.2502, 0.3775, 0.8677], ["P", 0.3649, 0.0118, 0.6704], ["O", 0.8429, 0.9969, 0.5946], ["O", 0.876, 0.3768, 0.4447], ["O", 0.3987, 0.3685, 0.6392], ["O", 0.7522, 0.1977, 0.4758], ["O", 0.398, 0.342, 0.7137], ["O", 0.643, 0.0777, 0.9088], ["O", 0.0353, 0.6501, 0.8743], ["Be", 0.3939, 0.9653, 0.8759], ["O", 0.1339, 0.287, 0.7998], ["O", 0.5293, 0.4552, 0.7689], ["Be", 0.987, 0.6704, 0.9206], ["O", 0.3748, 0.3649, 0.9924], ["O", 0.8242, 0.7962, 0.8172], ["O", 0.0265, 0.6976, 0.7949], ["Be", 0.1074, 0.7593, 0.7586], ["O", 0.5586, 0.2702, 0.5983], ["O", 0.1136, 0.0412, 0.8965], ["O", 0.159, 0.1526, 0.5413], ["O", 0.881, 0.878, 0.4589], ["O", 0.2149, 0.0469, 0.9651], ["O", 0.1544, 0.8814, 0.7758], ["P", 0.6105, 0.6421, 0.6815], ["Be", 0.2376, 0.8491, 0.8136], ["O", 0.1221, 0.0982, 0.7562], ["O", 0.3145, 0.4585, 0.7805], ["Be", 0.9834, 0.0569, 0.886], ["O", 0.9255, 0.0997, 0.6834], ["O", 0.9141, 0.9577, 0.8621], ["O", 0.8573, 0.3796, 0.9793], ["O", 0.345, 0.6287, 0.5363], ["Be", 0.496, 0.4103, 0.6769], ["Be", 0.7832, 0.6563, 0.9083], ["O", 0.5148, 0.6927, 0.9572], ["O", 0.9978, 0.3397, 0.6675], ["O", 0.7277, 0.4203, 0.8155], ["P", 0.7098, 0.3375, 0.8525], ["O", 0.4643, 0.4582, 0.5713], ["P", 0.6673, 0.3039, 0.6292], ["Be", 0.4965, 0.4443, 0.8754], ["Be", 0.277, 0.8229, 0.6154], ["P", 0.4323, 0.5273, 0.7926], ["O", 0.9472, 0.5162, 0.713], ["O", 0.7511, 0.6012, 0.6868], ["O", 0.7355, 0.0798, 0.9854], ["O", 0.7482, 0.1959, 0.6297], ["O", 0.5685, 0.2712, 0.5115], ["O", 0.8167, 0.6293, 0.7603], ["Be", 0.2871, 0.4469, 0.7283], ["O", 0.3493, 0.2602, 0.5737], ["O", 0.8527, 0.7678, 0.8954], ["O", 0.1987, 0.7467, 0.4932], ["Be", 0.366, 0.2683, 0.6725], ["Be", 0.9585, 0.2278, 0.6954], ["O", 0.353, 0.9285, 0.8289], ["O", 0.0124, 0.4878, 0.4931], ["O", 0.2383, 0.7211, 0.6473], ["Be", 0.6165, 0.1657, 0.8032], ["P", 0.7012, 0.2477, 0.5174], ["O", 0.4323, 0.6554, 0.7772], ["O", 0.3879, 0.8732, 0.4602], ["O", 0.3491, 0.1877, 0.4941], ["Be", 0.061, 0.9705, 0.7576], ["O", 0.5815, 0.3375, 0.8677], ["O", 0.3322, 0.0685, 0.8977], ["P", 0.4382, 0.3441, 0.5923], ["O", 0.5915, 0.6564, 0.5551], ["Be", 0.8869, 0.7046, 0.7904], ["O", 0.6757, 0.8819, 0.9442], ["Be", 0.6648, 0.3871, 0.7731], ["P", 0.0526, 0.4439, 0.6907], ["P", 0.0687, 0.1733, 0.5064], ["O", 0.5946, 0.256, 0.769], ["O", 0.2112, 0.4477, 0.9436], ["O", 0.0538, 0.7331, 0.9547], ["O", 0.97, 0.2541, 0.521], ["O", 0.6645, 0.9404, 0.637], ["P", 0.2171, 0.0948, 0.92], ["O", 0.6657, 0.5279, 0.9675], ["P", 0.8129, 0.5387, 0.7254], ["Be", 0.4866, 0.1686, 0.4959], ["O", 0.3724, 0.877, 0.9862], ["Be", 0.8065, 0.4303, 0.5716], ["O", 0.4816, 0.8842, 0.767], ["O", 0.8697, 0.5868, 0.9365], ["O", 0.3576, 0.3973, 0.4607], ["Be", 0.6255, 0.6479, 0.5083], ["O", 0.0188, 0.0511, 0.4912], ["O", 0.299, 0.5684, 0.702], ["O", 0.4879, 0.4982, 0.92], ["Be", 0.4913, 0.3258, 0.7499], ["O", 0.9182, 0.1731, 0.8842], ["O", 0.2717, 0.9776, 0.7041], ["O", 0.206, 0.2332, 0.926], ["O", 0.5454, 0.0585, 0.4792], ["Be", 0.4739, 0.5751, 0.5428], ["O", 0.9615, 0.1389, 0.8059], ["O", 0.6087, 0.3252, 0.6714], ["O", 0.731, 0.2037, 0.8338], ["Be", 0.5016, 0.7533, 0.7528], ["Be", 0.6499, 0.1426, 0.9532], ["O", 0.871, 0.8877, 0.6623], ["O", 0.2483, 0.807, 0.5687], ["P", 0.1041, 0.6453, 0.834], ["O", 0.4921, 0.0033, 0.6878], ["O", 0.738, 0.9994, 0.7117], ["Be", 0.625, 0.9802, 0.681], ["P", 0.7854, 0.8995, 0.6204], ["O", 0.1278, 0.7059, 0.7162], ["O", 0.1279, 0.5203, 0.8204], ["P", 0.1762, 0.3628, 0.9069], ["Be", 0.9234, 0.3038, 0.8973], ["O", 0.9466, 0.9319, 0.7348], ["P", 0.6243, 0.9462, 0.9051], ["O", 0.7277, 0.1536, 0.5496]]}, "structure_after_r2scan": {"lattice_angstrom": [[11.229, 0.0, 0.0], [0.0, 11.229, 0.0], [0.0, 0.0, 31.807]], "sites_fractional": [["Ge", 0.9775, 0.9845, 0.4408], ["Ge", 0.28, 0.2557, 0.4438], ["Ge", 0.0018, 0.4763, 0.4345], ["Ge", 0.2669, 0.7732, 0.4426], ["Ge", 0.4868, 0.9696, 0.437], ["Ge", 0.7775, 0.2766, 0.4308], ["Ge", 0.4777, 0.4846, 0.4442], ["Ge", 0.7741, 0.7674, 0.4396], ["Ge", 0.3766, 0.1158, 0.3956], ["Ge", 0.3699, 0.623, 0.3989], ["Ge", 0.8804, 0.1245, 0.3926], ["Ge", 0.8817, 0.6247, 0.397], ["Si", 0.1459, 0.3685, 0.3946], ["Si", 0.1283, 0.8827, 0.3991], ["Si", 0.622, 0.3851, 0.3976], ["Si", 0.6335, 0.8724, 0.3958], ["Si", 0.2471, 0.0005, 0.3528], ["Si", 0.2505, 0.5021, 0.3522], ["Si", 0.7485, 0.9997, 0.3522], ["Si", 0.7498, 0.5026, 0.3537], ["Ge", 0.0098, 0.2544, 0.3518], ["Ge", 0.0065, 0.754, 0.3539], ["Ge", 0.5026, 0.2511, 0.3539], ["Ge", 0.5015, 0.7492, 0.3542], ["Ge", 0.1264, 0.1236, 0.3089], ["Ge", 0.3736, 0.3764, 0.3089], ["Ge", 0.1264, 0.6236, 0.3089], ["Ge", 0.3736, 0.8764, 0.3089], ["Ge", 0.6264, 0.1236, 0.3089], ["Ge", 0.8736, 0.3764, 0.3089], ["Ge", 0.6264, 0.6236, 0.3089], ["Ge", 0.8736, 0.8764, 0.3089], ["Ge", 0.0014, 0.9986, 0.2638], ["Ge", 0.2486, 0.2514, 0.2638], ["Ge", 0.0014, 0.4986, 0.2638], ["Ge", 0.2486, 0.7514, 0.2638], ["Ge", 0.5014, 0.9986, 0.2638], ["Ge", 0.7486, 0.2514, 0.2638], ["Ge", 0.5014, 0.4986, 0.2638], ["Ge", 0.7486, 0.7514, 0.2638], ["Ge", 0.3736, 0.1236, 0.2197], ["Ge", 0.3736, 0.6236, 0.2197], ["Ge", 0.8736, 0.1236, 0.2197], ["Ge", 0.8736, 0.6236, 0.2197], ["Si", 0.1264, 0.3764, 0.2197], ["Si", 0.1264, 0.8764, 0.2197], ["Si", 0.6264, 0.3764, 0.2197], ["Si", 0.6264, 0.8764, 0.2197], ["Si", 0.2486, 0.9986, 0.1765], ["Si", 0.2486, 0.4986, 0.1765], ["Si", 0.7486, 0.9986, 0.1765], ["Si", 0.7486, 0.4986, 0.1765], ["Ge", 0.0014, 0.2514, 0.1765], ["Ge", 0.0014, 0.7514, 0.1765], ["Ge", 0.5014, 0.2514, 0.1765], ["Ge", 0.5014, 0.7514, 0.1765], ["Ge", 0.1264, 0.1236, 0.1324], ["Ge", 0.3736, 0.3764, 0.1324], ["Ge", 0.1264, 0.6236, 0.1324], ["Ge", 0.3736, 0.8764, 0.1324], ["Ge", 0.6264, 0.1236, 0.1324], ["Ge", 0.8736, 0.3764, 0.1324], ["Ge", 0.6264, 0.6236, 0.1324], ["Ge", 0.8736, 0.8764, 0.1324], ["Ge", 0.9998, 0.0027, 0.0869], ["Ge", 0.25, 0.2458, 0.0862], ["Ge", 0.0039, 0.4973, 0.0854], ["Ge", 0.2453, 0.7491, 0.0871], ["Ge", 0.5057, 0.9967, 0.0872], ["Ge", 0.737, 0.2581, 0.089], ["Ge", 0.497, 0.501, 0.0871], ["Ge", 0.7516, 0.7418, 0.0861], ["Ge", 0.3864, 0.1254, 0.0423], ["Ge", 0.3501, 0.6077, 0.04], ["Ge", 0.8912, 0.1603, 0.0493], ["Ge", 0.8783, 0.6201, 0.039], ["Si", 0.1149, 0.3598, 0.0415], ["Si", 0.1324, 0.8845, 0.0444], ["Si", 0.6463, 0.4049, 0.0458], ["Si", 0.6268, 0.8648, 0.0434], ["Si", 0.2841, 0.9738, 0.0043], ["Si", 0.2605, 0.4421, 0.9952], ["Si", 0.7475, 0.9377, 0.9883], ["Si", 0.8127, 0.5078, 0.9792], ["Ge", 0.9801, 0.2578, 0.9901], ["Ge", 0.995, 0.7754, 0.0022], ["Ge", 0.5087, 0.2828, 0.009], ["Ge", 0.4704, 0.7579, 0.0068], ["O", 0.1502, 0.3952, 0.7204], ["O", 0.5881, 0.7249, 0.7152], ["O", 0.9187, 0.4719, 0.5478], ["O", 0.7426, 0.3466, 0.531], ["Be", 0.2845, 0.1914, 0.5357], ["Be", 0.2504, 0.0424, 0.7436], ["P", 0.5798, 0.5863, 0.9349], ["O", 0.1034, 0.5345, 0.6623], ["Be", 0.2003, 0.3943, 0.819], ["O", 0.7242, 0.7018, 0.4848], ["O", 0.6033, 0.6778, 0.6377], ["P", 0.0455, 0.1963, 0.7777], ["O", 0.7429, 0.9374, 0.8679], ["O", 0.5653, 0.2416, 0.9606], ["O", 0.9729, 0.2508, 0.7425], ["Be", 0.7749, 0.1047, 0.5882], ["O", 0.5308, 0.89, 0.8856], ["O", 0.7536, 0.4132, 0.7358], ["P", 0.4367, 0.9747, 0.7923], ["O", 0.126, 0.2189, 0.4647], ["O", 0.881, 0.8877, 0.9879], ["O", 0.1227, 0.6214, 0.5521], ["P", 0.8661, 0.9743, 0.6996], ["Be", 0.8619, 0.144, 0.8409], ["O", 0.7762, 0.7718, 0.5984], ["P", 0.8496, 0.8488, 0.8596], ["O", 0.3448, 0.92, 0.6328], ["Be", 0.9399, 0.3856, 0.5064], ["O", 0.4504, 0.5073, 0.8385], ["O", 0.3567, 0.067, 0.7718], ["Be", 0.0284, 0.542, 0.5323], ["O", 0.3463, 0.1337, 0.6579], ["O", 0.2087, 0.7213, 0.8354], ["O", 0.0522, 0.3336, 0.8999], ["O", 0.6569, 0.6315, 0.8982], ["P", 0.1998, 0.6307, 0.6825], ["O", 0.5327, 0.5463, 0.4916], ["O", 0.5335, 0.5257, 0.6886], ["O", 0.5415, 0.0391, 0.8125], ["O", 0.8126, 0.3389, 0.8845], ["P", 0.2307, 0.6943, 0.5376], ["O", 0.7427, 0.4103, 0.6099], ["Be", 0.655, 0.697, 0.5922], ["O", 0.251, 0.3698, 0.8668], ["P", 0.3655, 0.0019, 0.6698], ["O", 0.8424, 0.9874, 0.5952], ["O", 0.8802, 0.3805, 0.4549], ["O", 0.4045, 0.3591, 0.6376], ["O", 0.7437, 0.1877, 0.4755], ["O", 0.4015, 0.3295, 0.7119], ["O", 0.6291, 0.0799, 0.91], ["O", 0.0326, 0.6342, 0.8746], ["Be", 0.4124, 0.9486, 0.875], ["O", 0.1309, 0.2779, 0.7998], ["O", 0.5321, 0.4412, 0.7684], ["Be", 0.9879, 0.6601, 0.9218], ["O", 0.3784, 0.3652, 0.9912], ["O", 0.82, 0.7875, 0.8185], ["O", 0.0229, 0.6883, 0.7956], ["Be", 0.1069, 0.7481, 0.7595], ["O", 0.5657, 0.2706, 0.5955], ["O", 0.1384, 0.0503, 0.8881], ["O", 0.1552, 0.154, 0.541], ["O", 0.881, 0.8724, 0.4583], ["O", 0.2117, 0.0318, 0.9619], ["O", 0.1532, 0.8711, 0.7762], ["P", 0.6116, 0.6315, 0.6813], ["Be", 0.2351, 0.8418, 0.8149], ["O", 0.1194, 0.0882, 0.7569], ["O", 0.3169, 0.4452, 0.7793], ["Be", 0.0053, 0.0383, 0.8806], ["O", 0.9214, 0.0904, 0.6843], ["O", 0.9622, 0.9225, 0.8576], ["O", 0.865, 0.3749, 0.9769], ["O", 0.3439, 0.6235, 0.5339], ["Be", 0.5015, 0.4006, 0.6745], ["Be", 0.7857, 0.6513, 0.9085], ["O", 0.5197, 0.6923, 0.9561], ["O", 0.9937, 0.3311, 0.6681], ["O", 0.7321, 0.4039, 0.8153], ["P", 0.7139, 0.3221, 0.8526], ["O", 0.4595, 0.4536, 0.5696], ["P", 0.6758, 0.3017, 0.626], ["Be", 0.5018, 0.4377, 0.876], ["Be", 0.276, 0.8113, 0.6151], ["P", 0.4343, 0.5134, 0.7917], ["O", 0.9482, 0.5065, 0.7148], ["O", 0.7523, 0.5907, 0.6876], ["O", 0.7358, 0.0793, 0.984], ["O", 0.753, 0.191, 0.6259], ["O", 0.5549, 0.2522, 0.5108], ["O", 0.815, 0.6186, 0.7615], ["Be", 0.2878, 0.4351, 0.7274], ["O", 0.3542, 0.25, 0.5723], ["O", 0.8549, 0.763, 0.896], ["O", 0.1959, 0.7453, 0.493], ["Be", 0.3707, 0.2582, 0.6701], ["Be", 0.9542, 0.2187, 0.6955], ["O", 0.3542, 0.918, 0.8294], ["O", 0.0472, 0.4833, 0.4879], ["O", 0.2358, 0.7109, 0.6476], ["Be", 0.6182, 0.1511, 0.8015], ["P", 0.6871, 0.2291, 0.5175], ["O", 0.4348, 0.6412, 0.7762], ["O", 0.3898, 0.8586, 0.4584], ["O", 0.3407, 0.1766, 0.4925], ["Be", 0.0593, 0.9597, 0.7582], ["O", 0.5883, 0.3313, 0.8694], ["O", 0.3557, 0.0451, 0.9018], ["P", 0.4413, 0.3373, 0.5898], ["O", 0.5918, 0.649, 0.5544], ["Be", 0.8833, 0.6962, 0.7916], ["O", 0.6849, 0.8825, 0.9426], ["Be", 0.6671, 0.3732, 0.7731], ["P", 0.0511, 0.4334, 0.6914], ["P", 0.0666, 0.1678, 0.505], ["O", 0.5966, 0.2427, 0.7678], ["O", 0.2089, 0.4363, 0.9429], ["O", 0.0549, 0.7296, 0.9539], ["O", 0.968, 0.2514, 0.5183], ["O", 0.6637, 0.9291, 0.6375], ["P", 0.2362, 0.0842, 0.9183], ["O", 0.667, 0.5251, 0.9664], ["P", 0.813, 0.5285, 0.7264], ["Be", 0.4755, 0.1514, 0.4945], ["O", 0.3761, 0.8749, 0.9851], ["Be", 0.8057, 0.42, 0.5651], ["O", 0.4725, 0.8704, 0.7656], ["O", 0.8699, 0.5816, 0.9371], ["O", 0.3625, 0.3867, 0.4597], ["Be", 0.628, 0.6398, 0.5074], ["O", 0.0173, 0.0429, 0.4925], ["O", 0.2986, 0.5557, 0.7009], ["O", 0.4892, 0.4982, 0.919], ["Be", 0.494, 0.3131, 0.7482], ["O", 0.9164, 0.139, 0.8849], ["O", 0.2694, 0.9747, 0.7035], ["O", 0.2388, 0.2231, 0.9254], ["O", 0.5377, 0.04, 0.4814], ["Be", 0.473, 0.5693, 0.54], ["O", 0.9583, 0.1304, 0.8065], ["O", 0.6172, 0.3215, 0.6685], ["O", 0.7283, 0.1879, 0.8336], ["Be", 0.5, 0.741, 0.752], ["Be", 0.6498, 0.1443, 0.9538], ["O", 0.8702, 0.8778, 0.6627], ["O", 0.2483, 0.7973, 0.5689], ["P", 0.1019, 0.6353, 0.8344], ["O", 0.4913, 0.9917, 0.6885], ["O", 0.7357, 0.9873, 0.7124], ["Be", 0.6241, 0.9687, 0.6813], ["P", 0.7847, 0.8899, 0.6205], ["O", 0.1301, 0.6936, 0.7174], ["O", 0.1297, 0.5129, 0.819], ["P", 0.1843, 0.3457, 0.9072], ["Be", 0.9284, 0.2711, 0.8987], ["O", 0.9447, 0.9219, 0.7352], ["P", 0.6408, 0.9491, 0.9033], ["O", 0.7132, 0.1279, 0.5476]]}, "definitions": "The barrier for holes is the channel's valence edge less the insulator's, and that for electrons is the insulator's conduction edge less the channel's. By our own rule, the glass's valence edge passes over one filled level for every 20 anions, which in oxides usually puts it 0.2 to 0.7 eV under the highest, and with nitrogen can put it further. Its conduction edge passes over up to as many empty levels that are spread over fewer than ten atoms.", "run_times": ["r²SCAN and HSE06 on the channel's crystal in our DFT code (8 atoms): 227 s on 16 vCPUs (AMD EPYC).", "melt, quench and vibrations of the glass with PET-MAD, 6 runs (130 atoms): 2,276 to 2,643 s each on 4 vCPUs (Intel Xeon).", "r²SCAN relaxation of the glass in our DFT code, 6 runs (130 atoms): 268 to 477 s each on 16 vCPUs (Intel Xeon).", "levels of the glass in our DFT code, once with HSE06 and twice with dielectric-dependent PBE0, 6 runs (130 atoms): 238 to 381 s each on 16 vCPUs (AMD EPYC, Intel Xeon).", "melt and quench of the insulator on the channel with PET-MAD, 10 runs (247 atoms): 961 to 1,421 s each on 16 vCPUs (AMD EPYC, Intel Xeon).", "r²SCAN relaxation of the stack in our DFT code, 10 runs (247 atoms): 267 to 644 s each on 16 vCPUs (Intel Xeon)."]}